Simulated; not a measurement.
{"formula": "Sc3Au2Ga3", "space_group": "Cmcm", "property": "electric field gradients and quadrupole couplings", "method": {"name": "r²SCAN", "program": "dft", "known_error": "These runs use's own PAW data, which differ from the ground state's."}, "notes": ["The gradients are for atoms at rest. Vzz is the tensor's principal value of largest size. A coupling is the size of eQVzz/h, for the isotope's tabulated quadrupole moment Q (Stone, IAEA, INDC(NDS)-0833, 2021). A site's number counts its element's sites in the structure's order.", "Spin–orbit coupling is left out, which can move the gradients at and beside Au. In our tests it moved some heavy elements' by next to nothing, and Bi's in Bi₂Se₃ by over half."], "caution": "Some of these results are doubtful; see the notes after them.", "structure": {"cell": {"a": 4.249, "b": 10.166, "c": 13.924}, "sites": [["Sc", "4c", 0, 0.1529, 0.25], ["Sc", "8f", 0, 0.4171, 0.1116], ["Au", "8f", 0, 0.2939, 0.6071], ["Ga", "4c", 0, 0.8702, 0.25], ["Ga", "8f", 0, 0.1119, 0.0368]], "relaxed_in": "r²SCAN", "starting_structure": "a guess, made by putting other elements into a known structure and scaling its cell"}, "values": {"sites": {"Sc1": {"Vzz_1e21_V_per_m2": -1.59, "asymmetry": 0.23, "isotope": "45Sc", "quadrupole_coupling_size_MHz": 8.47, "highest_NQR_line_MHz": 1.81}, "Sc2": {"Vzz_1e21_V_per_m2": 1.17, "asymmetry": 0.89, "isotope": "45Sc", "quadrupole_coupling_size_MHz": 6.22, "highest_NQR_line_MHz": 1.22}, "Au": {"Vzz_1e21_V_per_m2": 20.4, "asymmetry": 0.06, "Vzz_axis": "at 81° to its shortest bond (to Ga)", "isotope": "197Au", "quadrupole_coupling_size_MHz": 270, "highest_NQR_line_MHz": 135}, "Ga1": {"Vzz_1e21_V_per_m2": 3.74, "asymmetry": 0.32, "isotope": "69Ga", "quadrupole_coupling_size_MHz": 15.5, "highest_NQR_line_MHz": 7.86}, "Ga2": {"Vzz_1e21_V_per_m2": 5.99, "asymmetry": 0.41, "isotope": "69Ga", "quadrupole_coupling_size_MHz": 24.8, "highest_NQR_line_MHz": 12.7}}}, "ground_state": {"method": "r²SCAN", "program": "dft", "energy_above_hull_meV_per_atom": 15, "magnetic_order": "none"}, "notes_on_the_results": {"notes": ["Among the atoms of Au, Vzz lies along 2 different directions.", "By Löwdin's projections in the DFT code, Au's d orbitals hold 9.52 electrons, and dxy + dx²−y² − (dxz + dyz)/2 − dz² is −0.03, with z along the axis of Vzz. These counts move charge from anions to cations, so they compare only between sites with like neighbours, and to about 0.03 electron. A positive imbalance makes Vzz more positive, but uneven p orbitals, which aren't counted, often outweigh it.", "The gradient at Au is less sure than the known error says. Those of linear gold(I) were 11 to 38% too small, and those of square-planar gold(III) up to 1.9 mm/s off, most of all where the measured one is near zero.", "At Sc1, Sc2, Ga1 and Ga2, a coarser mesh of k-points may change the gradient by up to a quarter, or by 0.04 × 10²¹ V/m² where it is small.", "Where the asymmetry is near 1, Vzz's sign and axis say little."]}, "run_times": {"this_property": ["r²SCAN single point with electric field gradients (16 atoms, 768 k-points): 3.3 min on 4 vCPUs (Intel Xeon).", "r²SCAN single point with electric field gradients on a coarser k-mesh as a check (16 atoms, 324 k-points): 40 s on 4 vCPUs (Intel Xeon).", "r²SCAN single point (16 atoms, 324 k-points): 36 s on 16 vCPUs (Intel Xeon).", "Together these used 25 vCPU-minutes."]}}